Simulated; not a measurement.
{"formula": "Na8As2S", "space_group": "C2/m", "property": "Bader charges", "method": {"name": "r²SCAN, with Bader's analysis of the density", "program": "our DFT code", "known_error": "In our tests on over 100 crystals, our DFT code's and VASP's mean charges of an element differed by 0.01 e in the median, and by about 0.3 e at most, in perchlorates, where our DFT code's match a calculation with all the electrons."}, "notes": ["A Bader charge is not an oxidation state: in a salt it's usually smaller, and in an alloy it also counts how the atoms share the space.", "Our own script averages the atoms' charges, and gives any maximum of the density on a bond between two like atoms of a non-metal or metalloid to those atoms."], "values": {"mean_charges_e": {"Na": 0.79, "As": -2.29, "S": -1.73}, "mean_basin_volumes_Å3": {"Na": 11.2, "As": 60.7, "S": 49.8}}, "structure": {"cell": {"a": 17.136, "b": 4.896, "c": 6.736, "beta": 112.5}, "sites": [["Na", "4i", 0.0998, 0, 0.4275], ["Na", "4i", 0.1621, 0, 0.9468], ["Na", "4i", 0.2832, 0, 0.6976], ["Na", "4i", 0.4857, 0, 0.2274], ["As", "4i", 0.3338, 0, 0.3268], ["S", "2a", 0, 0, 0]], "relaxed_in": "r²SCAN", "starting_structure": "a calculated one from the Alexandria database"}, "ground_state": {"method": "r²SCAN", "program": "our DFT code", "energy_above_hull_meV_per_atom": 36, "magnetic_order": "none"}, "notes_on_the_results": {"notes": ["The remaining notes are on the crystal's structure and ground state.", "At its size, the gap in r²SCAN is typically 20 to 40% too narrow, by our tests, and can be under half the real one."]}, "run_times": {"this_property": ["Our DFT code, r²SCAN single point with Bader charges (11 atoms, 160 k-points): 29 s on 4 vCPUs (Intel Xeon)."]}}